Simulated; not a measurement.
{"formula": "SrCaO2", "space_group": "R-3m", "property": "pair of antisites", "of": {"defect": "Ca and Sr on each other's sites", "charge": 0}, "method": {"name": "r²SCAN supercell, relaxed in a fixed cell", "program": "dft", "known_error": "It wasn't checked against measurement; in our tests larger cells changed it by up to 0.52 eV, and may change it by more where the two atoms aren't neighbours or leave their sites."}, "notes": ["Two nearby atoms of unlike elements, from among Ca and Sr, were exchanged in a supercell of 64 atoms that repeats every 10.0 Å, and all atoms were relaxed in the fixed cell.", "Only the neutral defect was calculated, though in a crystal with a gap a charged one may cost less.", "The remaining notes are on the crystal's structure and ground state.", "The gap in r²SCAN is typically 20 to 30% too narrow, by our tests."], "caution": "The crystal's structure or ground state is in some doubt; see the notes after the results.", "structure": {"cell": {"a": 3.517, "c": 17.289}, "sites": [["Sr", "3a", 0, 0, 0], ["Ca", "3b", 0, 0, 0.5], ["O", "6c", 0, 0, 0.2452]], "relaxed_in": "r²SCAN", "starting_structure": "a calculated one from the Alexandria database"}, "values": {"energy_to_exchange_two_nearby_atoms_eV": 0.1}, "ground_state": {"method": "r²SCAN", "program": "dft", "energy_above_hull_meV_per_atom": 28, "magnetic_order": "none"}, "notes_on_the_results": {"notes": ["The pair is Ca–Sr (3.53 Å), whose exchange takes 0.10 eV.", "The mean distance to the atoms that were nearest to each site goes from 2.44 to 2.51 Å with Sr on Ca's site (6 O) and from 2.54 to 2.46 Å with Ca on Sr's site (6 O).", "The crystal's gap in r²SCAN is 3.90 eV, and the swap leaves no level deep in it, and no free electrons or holes.", "A learned potential (PET-OMat) gave DFT its first guess, and found no other low minimum by pushing the atoms around this pair, leaving aside any in which it goes back.", "The remaining notes are on the crystal's structure and ground state.", "Learned potentials relaxed some other structures of this formula and put them higher, and DFT didn't calculate them, so one may still be lower."]}, "run_times": {"this_property": ["The learned potential PET-OMat, relaxations of a supercell with an antisite pair (64 atoms, 1 defect position): 28 s on 16 vCPUs (AMD EPYC).", "r²SCAN relaxation in a fixed cell, 2 runs (64 atoms, 2×2×2 k-mesh): 24 s (4 steps) and 36 s (3 steps) on 16 vCPUs (Intel Xeon).", "r²SCAN single point, 3 runs (64 atoms): from 28 s to 54 s (both of those: 2×2×2 k-mesh, spin-polarised) on 16 vCPUs (Intel Xeon), summing to 1.9 min.", "r²SCAN single point, 2 runs (4 atoms): 3 s (432 k-points) and 3 s (128 k-points) on 4 vCPUs (AMD EPYC).", "Together these used 55 vCPU-minutes.", "Its runs, timed or not, include those on the perfect crystal."]}}